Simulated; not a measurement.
{"formula": "V3Au2", "space_group": "I4/mmm", "property": "dilute substitutional solute", "of": {"solute": "Al"}, "method": {"name": "r²SCAN supercell, relaxed in a fixed cell and corrected for its strain", "program": "dft", "known_error": "In pure non-magnetic metals, plain r²SCAN missed 22 measured heats of solution by 0.13 eV on average and up to 0.5, 32 changes of volume by 0.6 Å³ and up to 3.8, with transition metals' the worst, and 18 bindings with a vacancy by 0.07 eV and up to 0.2, and all three heats at saturation were 0.3 to 0.7 eV too high; no compound was checked; no magnet was checked in this functional."}, "notes": ["One atom of Al took the place of one of V or Au in an antiferromagnetic supercell of 60 atoms that repeats every 9.8 Å, and the atoms were relaxed in the fixed cell. Each of three unlike sites was calculated.", "An element's sites are numbered in the order in which the structure lists them.", "The values leave out spin–orbit coupling.", "The remaining notes are on the crystal's structure and ground state.", "r²SCAN can give a metal moments that are too large, or that the real one lacks, and can choose the wrong order."], "values": {"replaces": "V", "site": ["V", "2a", 0, 0, 0], "heat_of_solution_from_its_element_eV": -0.67, "chemical_potential_of_the_replaced_atom_for_that_heat_from_its_element_eV": -0.09, "heat_of_solution_at_saturation_eV": 0.23, "change_of_volume_Å3_per_solute_atom": 4.3}, "structure": {"cell": {"a": 3.114, "c": 15.664}, "sites": [["V", "2a", 0, 0, 0], ["V", "4e", 0, 0, 0.4126], ["Au", "4e", 0, 0, 0.1897]], "relaxed_in": "r²SCAN", "starting_structure": "a calculated one from the Open Quantum Materials Database"}, "ground_state": {"method": "r²SCAN", "program": "dft", "energy_above_hull_meV_per_atom": 16, "magnetic_order": "antiferromagnetic"}, "notes_on_the_results": {"notes": ["Its heat of solution on V1 is −0.67 eV, counted from fcc Al (space group Fm-3m), so dissolving it gives off heat. That is for the growth of the host that favours the solute most, with a chemical potential, counted from the element at 0 K, of −0.09 eV for V, in equilibrium with solid VAu₂ from the Materials Project and solid V₃Au from the Materials Project. The heat would be −0.56 eV on Au and −0.42 eV on V2, in the growth that favours each. At saturation the heat on V1 is 0.23 eV, with chemical potentials, counted from the elements at 0 K, of −0.89 eV for Al and −0.09 eV for V, in equilibrium with solid VAu₂ from the Materials Project, solid V₃Au from the Materials Project and solid VAuAl from our own calculations. That heat depends on how stable solid VAuAl really is, for which only a predicted structure was used. The higher the heat at saturation, the less dissolves.", "With the Al on V1, relaxing moves the nearest atoms: 8 V by 0.10 Å outwards; 2 Au by 0.09 Å inwards. The Al stays on the site, and as nearest neighbours has 12 V at 2.69 to 3.08 Å and 2 Au at 2.88 Å. By the cell's stress and the host's bulk modulus, each atom of Al would swell the crystal by 4.3 Å³, or 29% of a mean atom's volume. The Al has next to no moment.", "On Au the Al would change the volume by −2.4 Å³, and has 8 Au at 2.75 to 3.08 Å and 5 V at 2.82 to 3.07 Å. On V2 it would change the volume by +0.2 Å³, and has 4 Au at 2.64 Å and 9 V at 2.69 to 3.11 Å.", "No site between the atoms was calculated. Each cell was relaxed again after the Al had been pushed 0.3 Å off its place, so that no symmetry could hold it. That gained no more than 0.02 eV. A lower form may still have been missed. Zero-point motion and the entropy of vibrations are left out."]}, "run_times": {"this_property": ["Choice of a supercell: 6 s on 16 vCPUs (Intel Xeon).", "r²SCAN single point, 6 runs (spin-polarised): from 2.6 min (10 atoms, 1,050 k-points) to 13 min (60 atoms, 175 k-points) on 16 vCPUs (Intel Xeon), summing to 40 min.", "r²SCAN relaxation in a fixed cell, 9 runs (60 atoms, 24 k-points, spin-polarised): from 2.5 min (4 steps) to 8.5 min (5 steps) on 16 vCPUs (Intel Xeon), summing to 42 min.", "Together these used 22 vCPU-hours.", "Its runs, timed or not, include those on the perfect crystal, but not any shared ones behind its elements' energies and its competing phases."]}}